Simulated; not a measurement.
{"formula": "Ba6MgCu2", "space_group": "Immm", "property": "magnetic ground state among collinear orders", "method": {"name": "r²SCAN", "program": "dft", "known_error": "On metals with no moment on V to Ni or in an f shell in our tests, it told rightly whether a magnet has a net moment or is an antiferromagnet in 4 of 7, gave moments to 7 of 18 that have no magnetic order, and made weak magnets' moments several times too large. Its competing phases and elements may have used any of our builds. Put on one zero, their energies agreed within 0.13 meV per atom in nine of ten, but about one magnetic run in fifty ended in another state."}, "notes": ["The moments are spins alone, and a site's is that within a sphere whose radius is about 0.4 of its atom's shortest bond.", "A label such as Ba1 counts that element's sites, in the structure's order.", "r²SCAN can give a metal moments that are too large, or that the real one lacks, and can choose the wrong order."], "caution": "Some of these results are doubtful; see the notes after them.", "values": {"magnetic_order": "ferromagnetic", "kind_of_order_is_decided_in_this_method": false, "net_moment_μB_per_formula_unit": 0.23, "magnetisation_T": 0.007, "site_moments_μB": {"Ba1": 0.04, "Mg1": 0.04, "Mg2": 0.16, "Cu1": -0.08}, "spin_polarisation_at_fermi_level_percent": -17, "list_of_orders": [{"order": "parallel spins", "energy_meV_per_magnetic_atom": 0}, {"order": "parallel spins (0.1 μB on Mg)", "energy_meV_per_magnetic_atom": 65}, {"order": "no moments", "energy_meV_per_magnetic_atom": 270}]}, "structure": {"cell": {"a": 11.007, "b": 11.805, "c": 12.123}, "sites": [["Ba", "8l", 0, 0.1858, 0.239], ["Ba", "8m", 0.3211, 0, 0.3328], ["Ba", "8n", 0.2856, 0.1741, 0], ["Mg", "2a", 0, 0, 0], ["Mg", "2c", 0.5, 0.5, 0], ["Cu", "4g", 0, 0.3253, 0], ["Cu", "4j", 0.5, 0, 0.1013]], "relaxed_in": "r²SCAN", "starting_structure": "a calculated one from the Alexandria database"}, "ground_state": {"method": "r²SCAN", "program": "dft", "energy_above_hull_meV_per_atom": 52}, "notes_on_the_results": {"notes": ["A rougher run with slight opposed spins ended close enough in energy to parallel spins that those may not be the lowest, so the kind of order isn't decided.", "By their coarse meshes of k-points, the list's energies can be several meV off.", "The polarisation is averaged over about 0.1 eV, and is negative since it favours the minority spin.", "This is the lowest state found from four collinear starts. The list's distances and energies, per magnetic atom, are from rougher runs with fewer k-points, on the structure relaxed from parallel spins. With the two compared states relaxed and with the full k-points, the best other state lies 247 meV per magnetic atom higher. One rougher run, whose opposed spins are slight within the atomic spheres, ended 16.3 meV per magnetic atom above parallel spins, and isn't counted among the other states. So parallel spins may lead by less or not at all. The atoms that count as magnetic here are half of the Mg."]}}